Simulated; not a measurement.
{"formula": "Mn3Pt", "space_group": "P-4m2", "property": "optical response and colour of a metal", "method": {"name": "r²SCAN", "program": "dft", "known_error": "In our tests on 21 metals, its reflectance near 633 nm missed the measured one by 4 percentage points in the median, but by 19 to 28 in copper, TiN and AuAl₂, and in an earlier test by 38 in VN."}, "notes": ["The spectrum is that of independent particles, without local fields or spin–orbit coupling. The free electrons' damping isn't calculated, but taken as 0.1 eV. The transitions between bands are smeared by 0.1 eV, and their lifetimes, which would smooth peaks and dips, are left out.", "A reflectance is a flat surface's at normal incidence, and the colour is that of its mirror reflection in daylight. They and ε are means over polarisations. The film is free-standing and has that mean ε, and the sunlight is AM1.5G. The sphere is far smaller than the wavelength, and a value for a range is a mean over photon energy. The dip is the lowest clear local minimum from 390 to 750 nm, and its place is only rough.", "These are the figures of the magnetic order that is given, and can change much with that order. The plasma energy and colour can be far off if the moments are false.", "The lowest plasmon is taken as the first energy at which ε₁ rises through zero with an ε₂ under 2, or under 5 if that zero is sharp. The strongest peak of energy loss can lie far higher. Over 8 eV ε₁ often grazes zero, so the plasmon can be many eV wide, and another zero could have counted. Its energy hasn't been tested against measurement.", "The remaining notes are on the crystal's structure and ground state.", "r²SCAN can give a metal moments that are too large, or that the real one lacks, and can choose the wrong order.", "r²SCAN's large moments on Mn made several metals' volumes over 5% too large in our tests."], "caution": "The crystal's structure or ground state is in some doubt; see the notes after the results.", "structure": {"cell": {"a": 3.807, "c": 4.023}, "sites": [["Mn", "1a", 0, 0, 0], ["Mn", "2g", 0, 0.5, 0.4818], ["Pt", "1b", 0.5, 0.5, 0]], "relaxed_in": "r²SCAN", "starting_structure": "a measured one from the Crystallography Open Database"}, "values": {"unscreened_plasma_energy_of_free_electrons_eV": 3.79, "least_unscreened_plasma_energy_over_polarisations_eV": 3.44, "polarisation_of_plasmon_and_onset": "across c", "lowest_plasmon_eV": 11.24, "interband_onset_eV": null, "reflectance_percent": {"450 nm": 51, "550 nm": 49, "633 nm": 48, "650 nm": 50}, "permittivity_at_633_nm": {"ε1": 4.7, "ε2": 18}, "dip_in_reflectance": {"wavelength_nm": 600, "reflectance_percent": 47}, "interband_ε2": {"0.5 eV": 28, "0.75 eV": 26, "1 eV": 24, "1.25 eV": 22, "1.5 eV": 26, "2 eV": 17, "3 eV": 17, "5 eV": 8.6}, "colour_CIELAB": {"L*": 75, "a*": 0, "b*": -2, "C*": 2}, "sunlight_absorbed_by_an_opaque_piece_percent": 47, "daylight_through_a_10_nm_film_percent": 23, "width_of_hyperbolic_range_eV": 0.0, "absorption_of_a_small_sphere_in_water_um2_per_um3": {"400 to 700 nm": 12, "700 to 1350 nm": 4.8}, "mean_interband_ε2_from_800_to_2500_nm": 25}, "ground_state": {"method": "r²SCAN", "program": "dft", "energy_above_hull_meV_per_atom": 0, "magnetic_order": "antiferromagnetic"}, "notes_on_the_results": {"notes": ["The free electrons' plasma energy is 3.79 eV (4.0 across c and 3.4 along c). The plasmon is given for light polarised across c, where the crystal conducts best. That polarisation's ε₁ first rises through zero at 0.84 eV, but with an ε₂ of 25 that is too damped to count as a plasmon. The lowest zero that is sharp, or has little loss, is the plasmon at 11.24 eV.", "For light polarised across c, the ε₂ of the transitions between bands is already over 1 at 0.3 eV, the lowest energy that is looked at, so no onset is given. A clear window, in which it stays under 1 just above the plasmon, is looked for only where the plasmon lies under 5 eV.", "The absorption of a small sphere of it in water has no strong, clear peak between 0.5 and 5 eV, but rises to 59 μm² per μm³ by 5 eV. The sphere's plasmon needs ε₁ near −3.5 and a small ε₂.", "From 3.44 eV to 4.11 eV, ε₁ is negative for one polarisation and positive for another, and that is the widest of several such stretches. But to count as hyperbolic it has to be larger in size than ε₂ in both, and no such range is 0.05 eV wide. Within that stretch it comes nearest at 3.64 eV, where ε is −1.8 + 17i across c and 1.4 + 15i along c.", "The remaining notes are on the crystal's structure and ground state.", "The crystal's relaxation began in space group Pm-3m with 4 atoms in the primitive cell, and didn't keep that symmetry.", "Learned potentials relaxed some other structures of this formula and put them higher, and DFT didn't calculate them, so one may still be lower."]}, "run_times": {"this_property": ["r²SCAN single point with independent-particle optics (8 atoms, 726 k-points, 77 empty bands, spin-polarised): 79 min on 4 vCPUs (AMD EPYC)."]}}